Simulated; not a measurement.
{"formula": "Cs3Y3PuO8", "space_group": "R-3m", "property": "refractive index and optical absorption", "method": {"name": "r²SCAN by independent particles, moved to HSE06's gap, without excitons, local fields, phonons or spin–orbit coupling", "program": "dft", "known_error": "We have no test on magnets, and in our tests on 54 other crystals with direct gaps over 1.2 eV, it missed the refractive index measured below the gap by 3% on average."}, "notes": ["Spin–orbit coupling, which is left out, splits a partly filled f shell, and may change the gap and this spectrum markedly.", "The onsets share the error of HSE06's gap. We have no test on such magnets, and in our tests on four magnetic dioxides of actinides HSE06 missed the measured gap by 0.3 eV on average.", "Coordinates of k are in the reciprocal axes of the conventional cell.", "The remaining notes are on the crystal's structure and ground state.", "A partly filled 5f shell has several states in r²SCAN, and a calculation can end in one that is up to 0.1 eV per atom above the lowest, with another gap and another ranking of the magnetic orders.", "r²SCAN puts the filled 5f levels of plutonium too high and the empty ones too low, so the real gap may be much wider than r²SCAN's, as it was by 1.5 to 2 eV in our tests of three dioxides.", "r²SCAN can choose the wrong magnetic order, or give one to a crystal that really has none."], "caution": "Some of these results are doubtful; see the notes after them.", "values": {"refractive_index_at_long_wavelengths": 1.81, "electronic_permittivity": 3.29, "refractive_index_at_589_nm": 1.84, "refractive_index_at_589_nm_by_polarisation": {"across c": 1.87, "along c": 1.78}, "birefringence_at_long_wavelengths": 0.091, "birefringence_at_589_nm": 0.101, "abbe_number": 40, "onset_of_direct_absorption_at_1_per_μm_eV": 3.37, "onset_above_band_gap_eV": 0.18, "onset_of_direct_absorption_at_10_per_μm_eV": 5.92, "direct_absorption_at_589_nm_per_μm": 0, "efficiency_of_an_ideal_solar_cell_0.5_μm_thick_by_direct_absorption_percent": 1.3}, "structure": {"cell": {"a": 7.014, "c": 20.826}, "sites": [["Cs", "9d", 0.5, 0, 0.5], ["Y", "9e", 0.5, 0, 0], ["Pu", "3a", 0, 0, 0], ["O", "6c", 0, 0, 0.2804], ["O", "18h", 0.1623, 0.8377, 0.0522]], "relaxed_in": "r²SCAN", "starting_structure": "a calculated one from the Alexandria database"}, "ground_state": {"method": "r²SCAN", "program": "dft", "energy_above_hull_meV_per_atom": 13, "magnetic_order": "ferromagnetic", "kind_of_order_is_decided_in_this_method": false}, "notes_on_the_results": {"notes": ["Every transition is moved up by 1.97 eV, which makes the least direct gap 3.20 eV, as in HSE06. That is also its band gap, to within 0.02 eV.", "The transition across r²SCAN's least direct gap, at the zone-boundary point k = (0, 0, 1.5), is forbidden or nearly so: its Kane energy 2|p|²/m is under 0.01 eV. No transition at that point up to 3.0 eV higher has a mean Kane energy of 1 eV.", "Some polarisation reaches 1 per μm at 3.35 eV, but from 4.20 to 4.70 eV none does, and only at 5.13 eV do they all. By axis, it is first reached at 3.35 eV across c and 5.00 eV along c. In between, the strongest absorption falls back to 0.32 per μm, at 3.73 eV.", "Up to 10 eV, the mean ε₂, smoothed by 0.1 eV, has a peak of 0.18 at 3.6 eV.", "Sunlight (AM1.5G) offers 1.1 mA/cm² above the band gap of 3.19 eV, of which a film 500 nm thick on a mirror, with no reflection at its front, absorbs 0.5. With only the radiative loss of a perfect absorber with that gap, a film's efficiency would be 1.3%. That is as uncertain as the absorption near the edge.", "The shift exceeds the gap that it corrects, so the strength of the absorption near the edge is uncertain. Where that absorption is strong, the index is uncertain too, even at long wavelengths. In a magnet one shift for all transitions is crude, and those within an ion's own shell, which colour many such crystals, are missing. Its magnetic order, with its orbitals, has less symmetry than the given structure, and so adds to any difference between polarisations. Domains, or warmth, would average that part out. With Pu, spin–orbit coupling could lower the edge by anything from almost nothing to about 1.2 eV, and no value from this spectrum is corrected for that. If p, d or f levels of Pu form a band edge, spin–orbit coupling mixes them, which can brighten a weak or forbidden transition, though not one that parity forbids, and can shrink the spread between polarisations. r²SCAN misplaces the f levels of Pu, so the transitions from or to them are unreliable.", "The order of its spins splits polarisations that the given structure makes alike, so the spread of the onsets is unsure, and the birefringence may owe something to that order.", "A weaker band lies below the main absorption, and the onset at 1 per μm may be either's.", "The remaining notes are on the crystal's structure and ground state.", "The ground state's moments on plutonium are the spins alone, without the orbital moments that spin–orbit coupling brings. The real moments on plutonium, and their order, may be quite different, or they may vanish.", "The magnetic order is undecided, since the lowest states are too close to rank with confidence.", "The gap depends on the order: in r²SCAN and on the same k-points, another state, with opposed spins and no net moment, has a gap that is 0.09 eV wider."]}, "run_times": {"this_property": ["HSE06 single point with band energies, 2 runs (15 atoms, 3×3×3 k-mesh, bands at 5 k-points, spin-polarised): 2.9 to 3.0 min each on 16 vCPUs (AMD EPYC).", "PBEsol+U single point, 2 runs (15 atoms, 8 k-points, spin-polarised): 15 to 23 s each on 4 vCPUs (Intel Xeon).", "PBEsol+U search for the lowest filling of the orbitals (15 atoms, 8 k-points, spin-polarised, light settings): 44 s on 4 vCPUs (Intel Xeon).", "r²SCAN single point with independent-particle optics, 2 runs (15 atoms, 135 k-points, spin-polarised): 98 s (1 k-point for the optics, 49 empty bands) and 16 min (85 empty bands, k·p interpolation between the k-points) on 16 vCPUs (Intel Xeon).", "Together these used 6.2 vCPU-hours."]}}